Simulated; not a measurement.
{"material": "amorphous SiO₂/largely crystalline HfO₂ with an oxide layer of 50% Eu and 50% Nb", "family": "dipole layers between amorphous silica and largely crystalline hafnia", "design": {"dopant": "Eu", "codopant": "Nb", "share": 50}, "added_cations_1e14_per_cm2": {"Eu": 3.63, "Nb": 3.63}, "method": "Learned potentials made this structure. NEP89 quenched the two films, and PET-MAD relaxed them, and then, with every mass set to 25 u, melted the middle of the stack at 5000 K, held it at 3200 K for 4.5 ps, cooled it to 1400 K in 9 ps and then to 100 K, and relaxed it. r²SCAN in VASP at 420 eV (PAW, Γ point, dipole correction) then relaxed it for up to 12 steps, towards 0.12 eV/Å. Atoms tagged 0 stayed where the potentials put them, and those tagged 2 moved as one body. A threshold shift is the vacuum step of a blank, which is the same stack with a layer of HfO₂, less this stack's. The learned potential is poor for open 4f shells, so it melted Y in place of Eu, and only the DFT relaxation tells the two apart. There Eu is trivalent, with its 4f electrons held in the core, so their levels are left out of the gap. Our DFT code has no PAW file of Eu, Gd or Yb with 4f in the core, so VASP calculated these cells. The undoped ones are our DFT code's.", "check_against_measurements": "This method missed its check: for six elements, differences between mean shifts were 0.32 V off, where 0.25 was allowed and predicting no change gives 0.44. That supports a large change's direction, and not its size. The other quantities are unchecked. No measured shift was compared for Eu. No measured shift was compared for Nb.", "limits": "There is no silicon channel, gate metal or fixed charge, and the layer was put at the interface by hand. The potentials have no explicit long-range electrostatics. PET-MAD's energies favour large dipoles more than r²SCAN's do, so it probably exaggerates differences between layers. The slab's free faces can set its gap. The melt's height is fixed by an assumed volume for each oxide, which the added thickness mostly repeats.", "note": "This is one small glass. Its step scatters from glass to glass by 0.6 to 1.2 V, depending on the layer, so only the mean of many is a prediction. A state's shares are of its weight inside VASP's PAW spheres, and another division would give other shares.", "zero_of_the_shifts": "The blank only adds HfO₂ to HfO₂, which should shift nothing, yet its vacuum step lies 0.26 ± 0.05 V from that of the stack with no layer, for an unknown cause. So the zero of these shifts is unsure by about that much, and those from the blank were mostly more negative than the measured ones. This layer's mean shift is negative from the blank and positive from the stack with no layer, so the calculation doesn't show which way it moves a threshold.", "threshold_shift_of_all_cells_V": {"mean": -0.213, "standard_error": 0.067, "cells": 127, "mean_from_the_stack_with_no_layer": 0.052}, "r2SCAN": {"vacuum_step_hafnia_less_silica_eV": -1.395, "slab_gap_eV": 3.271, "highest_filled_state_shares": {"Si": 0.0, "O": 0.91, "Hf": 0.05, "Eu": 0.02, "Nb": 0.02}, "lowest_empty_state_shares": {"Si": 0.0, "O": 0.15, "Hf": 0.06, "Eu": 0.04, "Nb": 0.75}, "threshold_shift_V": -0.085, "largest_force_left_eV_per_angstrom": 0.084, "dopants": {"Eu": {"effective_coordination_number": 4.63, "oxygen_bond_angstrom": 2.249, "share_of_its_oxygens_on_Si": 0.61, "share_of_its_oxygens_on_Hf": 0.44}, "Nb": {"effective_coordination_number": 5.2, "oxygen_bond_angstrom": 1.971, "share_of_its_oxygens_on_Si": 0.15, "share_of_its_oxygens_on_Hf": 0.85}}, "Si_O_Si_bridges": 41, "oxygens_on_one_Si": 14, "O_O_bonds": 0}, "structure_from_the_learned_potentials": {"cell_angstrom": [10.5, 10.5, 30.0], "elements": "Si O Si O O O O O O Si O O Si O O O Si O O O Si O O O Si O O O O O Si O Si Si Si Si Si Si O O O O O Si Si O O O Si O O Si O Si Si O O Si O Si O O O O Si O O O O O Si O O Hf O O O O O O O O Hf Hf O Hf O O Hf O O O O O O O O O Hf Hf Hf Hf Hf Hf Hf O Hf O O O O O Hf Hf Hf Hf O O O Hf O O O Hf O O O Hf O O O O O Hf Hf O O O O Hf O Hf O O O O O O O O O O O O O O Eu O Nb O Nb Eu O Eu Eu Nb O Nb", "tags": "001010011000010001111111000001010000111000110110110101100110010001101110211221221112112121212112221212111221111211212211222211222212122112121221111111111111111111111111", "positions_angstrom": [[4.132, 8.754, 6.137], [2.688, 8.373, 5.435], [4.731, 10.238, 13.382], [7.721, 10.191, 6.498], [8.272, 8.443, 12.651], [3.812, 10.216, 6.745], [1.936, 1.716, 6.256], [3.894, 3.351, 10.521], [4.018, 8.93, 12.636], [5.612, 3.394, 6.849], [0.353, 2.418, 8.345], [10.269, 0.332, 6.851], [8.254, 7.881, 8.673], [9.546, 3.286, 13.235], [8.756, 3.938, 8.108], [3.432, 5.638, 8.555], [9.342, 2.672, 8.939], [1.653, 1.956, 15.035], [5.192, 8.902, 20.74], [6.029, 1.722, 10.13], [4.532, 8.301, 11.19], [6.18, 4.377, 10.913], [9.248, 2.922, 10.508], [1.367, 6.314, 10.116], [0.407, 1.832, 6.807], [3.043, 1.366, 8.525], [9.001, 9.326, 8.655], [4.945, 4.82, 6.426], [0.233, 7.231, 5.757], [9.931, 6.51, 11.898], [9.237, 6.753, 6.195], [3.394, 7.911, 10.102], [8.638, 3.799, 6.481], [2.546, 6.866, 9.18], [3.883, 5.871, 7.0], [1.753, 7.31, 6.283], [0.895, 5.839, 11.585], [9.006, 10.175, 17.205], [5.481, 9.465, 10.517], [9.83, 2.774, 5.98], [2.514, 5.866, 6.105], [5.71, 3.415, 8.453], [0.752, 1.719, 11.701], [5.984, 0.444, 11.068], [7.04, 8.724, 6.279], [7.465, 0.232, 11.681], [3.869, 0.489, 14.502], [8.46, 1.379, 8.461], [5.397, 3.226, 10.025], [3.169, 0.812, 16.872], [4.424, 7.41, 7.025], [8.459, 7.146, 11.738], [5.634, 8.903, 5.475], [5.981, 5.528, 12.025], [10.259, 2.963, 11.823], [9.16, 6.843, 7.818], [8.917, 5.226, 5.767], [3.169, 1.678, 15.414], [8.053, 7.361, 10.185], [3.354, 1.25, 6.956], [6.888, 8.104, 7.801], [0.764, 4.218, 11.364], [7.098, 3.296, 6.184], [4.581, 2.198, 6.445], [8.854, 0.055, 7.611], [6.568, 9.527, 18.362], [5.314, 5.007, 13.421], [1.863, 7.658, 7.902], [7.54, 5.953, 12.445], [5.313, 6.903, 11.501], [7.757, 9.949, 13.091], [8.114, 7.74, 5.532], [9.127, 1.475, 24.51], [1.779, 9.737, 17.501], [8.153, 4.98, 20.922], [6.318, 1.473, 24.561], [9.128, 4.978, 24.508], [1.385, 10.352, 19.443], [1.388, 3.224, 22.749], [3.883, 8.474, 24.512], [1.734, 4.941, 20.956], [10.275, 5.946, 19.168], [3.431, 10.216, 20.358], [10.422, 10.222, 24.137], [5.898, 1.531, 16.999], [8.634, 3.09, 20.337], [3.878, 1.48, 24.506], [2.445, 8.277, 16.128], [7.755, 1.475, 23.038], [5.036, 7.087, 18.227], [3.919, 6.723, 22.552], [1.506, 7.889, 18.367], [9.133, 8.476, 24.511], [8.84, 0.194, 13.959], [5.485, 5.296, 20.461], [3.875, 4.978, 24.512], [6.317, 4.973, 24.562], [3.912, 3.231, 22.552], [7.5, 2.879, 17.083], [5.172, 6.724, 24.137], [10.484, 4.742, 17.43], [2.506, 4.975, 23.036], [1.305, 6.88, 20.169], [4.578, 7.069, 20.413], [8.701, 6.828, 20.205], [6.638, 3.225, 22.748], [10.424, 6.724, 24.133], [5.72, 4.338, 17.395], [6.887, 3.583, 15.244], [7.916, 1.213, 20.923], [10.408, 2.016, 20.417], [9.164, 3.223, 22.554], [6.75, 7.693, 17.015], [10.143, 10.363, 20.487], [7.754, 4.975, 23.037], [6.718, 10.138, 20.209], [9.167, 10.223, 22.553], [1.068, 4.975, 24.559], [6.764, 2.816, 19.32], [1.736, 3.112, 20.112], [1.067, 1.473, 24.565], [6.324, 8.476, 24.563], [6.641, 10.223, 22.745], [5.167, 3.225, 24.135], [7.78, 8.541, 20.929], [9.036, 10.224, 18.876], [6.643, 6.726, 22.751], [5.175, 10.223, 24.136], [1.391, 10.225, 22.749], [3.917, 10.221, 22.554], [2.706, 8.297, 20.942], [9.167, 6.726, 22.551], [6.799, 6.164, 15.64], [2.51, 8.476, 23.037], [2.504, 1.475, 23.038], [1.907, 5.661, 17.03], [3.643, 3.265, 19.304], [1.394, 6.726, 22.743], [1.823, 6.191, 12.82], [10.418, 3.223, 24.138], [5.334, 9.103, 16.274], [7.759, 8.475, 23.039], [1.074, 8.473, 24.56], [5.025, 0.675, 19.579], [2.604, 1.458, 20.982], [3.089, 6.262, 19.338], [1.089, 3.395, 18.292], [8.342, 8.859, 16.588], [7.681, 6.874, 18.587], [10.355, 8.267, 20.588], [6.257, 9.794, 13.785], [3.62, 9.328, 18.449], [8.461, 1.138, 16.73], [0.059, 10.312, 16.657], [4.885, 0.846, 12.201], [4.053, 3.103, 15.378], [2.133, 2.383, 10.111], [8.87, 3.742, 18.458], [5.294, 3.961, 19.182], [4.008, 6.066, 15.817], [5.065, 10.468, 17.467], [10.027, 1.669, 14.938], [10.267, 5.873, 15.541], [8.542, 4.993, 14.528], [1.73, 6.501, 14.91], [5.241, 4.668, 15.315], [9.321, 3.541, 16.065], [3.19, 7.025, 17.49]]}, "structure_after_r2SCAN": {"cell_angstrom": [10.5, 10.5, 30.0], "elements": "Si O Si O O O O O O Si O O Si O O O Si O O O Si O O O Si O O O O O Si O Si Si Si Si Si Si O O O O O Si Si O O O Si O O Si O Si Si O O Si O Si O O O O Si O O O O O Si O O Hf O O O O O O O O Hf Hf O Hf O O Hf O O O O O O O O O Hf Hf Hf Hf Hf Hf Hf O Hf O O O O O Hf Hf Hf Hf O O O Hf O O O Hf O O O Hf O O O O O Hf Hf O O O O Hf O Hf O O O O O O O O O O O O O O Eu O Nb O Nb Eu O Eu Eu Nb O Nb", "tags": "001010011000010001111111000001010000111000110110110101100110010001101110211221221112112121212112221212111221111211212211222211222212122112121221111111111111111111111111", "positions_angstrom": [[4.132, 8.754, 6.137], [2.688, 8.373, 5.435], [4.927, 9.994, 13.342], [7.721, 10.191, 6.498], [8.514, 8.27, 12.578], [3.812, 10.216, 6.745], [1.936, 1.716, 6.256], [4.033, 3.236, 10.629], [4.154, 8.73, 12.607], [5.612, 3.394, 6.849], [0.353, 2.418, 8.345], [10.269, 0.332, 6.851], [8.254, 7.881, 8.673], [9.626, 3.142, 13.199], [8.756, 3.938, 8.108], [3.432, 5.638, 8.555], [9.342, 2.672, 8.939], [1.881, 1.631, 14.909], [5.324, 8.456, 20.599], [6.068, 1.554, 10.05], [4.612, 8.126, 11.147], [6.36, 4.204, 10.861], [9.23, 2.862, 10.513], [1.345, 6.236, 10.039], [0.407, 1.832, 6.807], [3.043, 1.366, 8.525], [9.001, 9.326, 8.655], [4.945, 4.82, 6.426], [0.233, 7.231, 5.757], [9.95, 6.201, 11.835], [9.237, 6.753, 6.195], [3.383, 7.87, 10.128], [8.638, 3.799, 6.481], [2.546, 6.866, 9.18], [3.883, 5.871, 7.0], [1.753, 7.31, 6.283], [0.95, 5.65, 11.483], [9.191, 9.795, 17.077], [5.565, 9.281, 10.46], [9.83, 2.774, 5.98], [2.514, 5.866, 6.105], [5.71, 3.415, 8.453], [0.704, 1.521, 11.738], [6.088, 0.265, 10.99], [7.04, 8.724, 6.279], [7.586, 0.025, 11.554], [4.129, 0.189, 14.532], [8.46, 1.379, 8.461], [5.493, 3.091, 10.012], [3.297, 0.461, 16.843], [4.424, 7.41, 7.025], [8.539, 6.964, 11.675], [5.634, 8.903, 5.475], [6.049, 5.342, 11.958], [10.276, 2.812, 11.778], [9.16, 6.843, 7.818], [8.917, 5.226, 5.767], [3.356, 1.348, 15.401], [8.089, 7.279, 10.157], [3.354, 1.25, 6.956], [6.888, 8.104, 7.801], [0.84, 4.022, 11.272], [7.098, 3.296, 6.184], [4.581, 2.198, 6.445], [8.854, 0.055, 7.611], [6.745, 9.126, 18.247], [5.418, 4.733, 13.335], [1.863, 7.658, 7.902], [7.556, 5.861, 12.409], [5.309, 6.672, 11.398], [7.919, 9.745, 12.961], [8.114, 7.74, 5.532], [9.244, 1.0, 24.345], [1.922, 9.34, 17.39], [8.297, 4.512, 20.775], [6.434, 0.998, 24.396], [9.244, 4.503, 24.343], [1.544, 9.898, 19.332], [1.504, 2.749, 22.584], [4.0, 7.999, 24.346], [1.912, 4.468, 20.795], [10.447, 5.502, 19.085], [3.578, 9.75, 20.223], [10.539, 9.747, 23.972], [6.071, 1.152, 16.84], [8.787, 2.621, 20.197], [3.995, 1.005, 24.341], [2.593, 7.964, 16.023], [7.872, 1.0, 22.873], [5.249, 6.7, 18.175], [4.036, 6.248, 22.387], [1.654, 7.486, 18.268], [9.25, 8.001, 24.346], [8.978, 0.005, 13.829], [5.638, 4.821, 20.363], [3.992, 4.503, 24.347], [6.434, 4.498, 24.397], [4.029, 2.756, 22.387], [7.684, 2.504, 16.981], [5.289, 6.249, 23.972], [10.645, 4.367, 17.347], [2.623, 4.501, 22.871], [1.477, 6.433, 20.032], [4.761, 6.603, 20.304], [8.872, 6.367, 20.09], [6.755, 2.75, 22.583], [10.541, 6.25, 23.968], [5.877, 3.966, 17.316], [7.054, 3.248, 15.157], [8.021, 0.765, 20.787], [10.544, 1.542, 20.275], [9.281, 2.748, 22.389], [6.931, 7.342, 16.951], [10.321, 9.884, 20.355], [7.871, 4.5, 22.872], [6.853, 9.681, 20.106], [9.284, 9.748, 22.388], [1.185, 4.5, 24.394], [6.96, 2.33, 19.136], [1.88, 2.638, 19.969], [1.184, 0.998, 24.4], [6.441, 8.001, 24.398], [6.758, 9.749, 22.58], [5.284, 2.75, 23.97], [7.904, 8.066, 20.783], [9.236, 9.759, 18.744], [6.76, 6.251, 22.586], [5.292, 9.748, 23.971], [1.508, 9.75, 22.584], [4.034, 9.746, 22.389], [2.849, 7.855, 20.807], [9.284, 6.251, 22.386], [6.893, 5.838, 15.583], [2.627, 8.001, 22.872], [2.62, 1.0, 22.873], [2.053, 5.279, 16.962], [3.761, 2.767, 19.155], [1.51, 6.251, 22.578], [1.92, 5.993, 12.678], [10.535, 2.748, 23.972], [5.468, 8.667, 16.164], [7.876, 8.0, 22.874], [1.191, 7.998, 24.395], [5.174, 0.232, 19.467], [2.738, 0.985, 20.839], [3.278, 5.839, 19.242], [1.225, 2.974, 18.175], [8.491, 8.504, 16.433], [7.907, 6.467, 18.446], [10.506, 7.8, 20.47], [6.449, 9.525, 13.675], [3.763, 8.884, 18.316], [8.655, 0.784, 16.673], [0.236, 9.922, 16.515], [5.046, 0.642, 12.188], [4.213, 2.77, 15.371], [2.225, 2.248, 10.238], [9.04, 3.345, 18.361], [5.438, 3.466, 19.082], [4.134, 5.751, 15.723], [5.224, 10.087, 17.349], [10.231, 1.414, 14.813], [10.389, 5.586, 15.548], [8.66, 4.792, 14.454], [1.854, 6.218, 14.828], [5.401, 4.327, 15.243], [9.468, 3.233, 15.986], [3.395, 6.674, 17.399]]}, "run_times": ["melt and quench of 2 cells with the learned potential PET-MAD, 64 runs (168 atoms): 2,501 to 6,194 s each on 4 vCPUs (AMD EPYC, Intel Xeon).", "r²SCAN relaxation in VASP, 128 runs (168 atoms): 1,434 to 18,487 s each on 16 vCPUs (AMD EPYC, Intel Xeon).", "HSE06 single point in VASP, 4 runs (168 atoms): 1,682 to 2,807 s each on 16 vCPUs (AMD EPYC, Intel Xeon)."]}